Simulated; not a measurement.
{"formula": "KHgAsO4", "space_group": "I-4", "property": "electric field gradients and quadrupole couplings", "method": {"name": "r²SCAN", "program": "dft", "known_error": "These runs use's own PAW data, which differ from the ground state's."}, "notes": ["The gradients are for atoms at rest. Vzz is the tensor's principal value of largest size. A coupling is the size of eQVzz/h, for the isotope's tabulated quadrupole moment Q (Stone, IAEA, INDC(NDS)-0833, 2021).", "Spin–orbit coupling is left out, which can move the gradients at and beside Hg. In our tests it moved some heavy elements' by next to nothing, and Bi's in Bi₂Se₃ by over half.", "We haven't compared a gradient at Hg with measurement, so the known error doesn't cover it.", "The remaining notes are on the crystal's structure and ground state.", "The gap in r²SCAN is typically 20 to 30% too narrow, by our tests."], "caution": "The crystal's structure or ground state is in some doubt; see the notes after the results.", "values": {"sites": {"K": {"Vzz_1e21_V_per_m2": 2.69, "asymmetry": 0.0, "isotope": "39K", "quadrupole_coupling_size_MHz": 3.92, "highest_NQR_line_MHz": 1.96}, "Hg": {"Vzz_1e21_V_per_m2": 16.1, "asymmetry": 0.0, "Vzz_axis": "along c", "isotope": "201Hg", "quadrupole_coupling_size_MHz": 150, "highest_NQR_line_MHz": 75.2}, "As": {"Vzz_1e21_V_per_m2": 1.65, "asymmetry": 0.0, "isotope": "75As", "quadrupole_coupling_size_MHz": 12.4, "highest_NQR_line_MHz": 6.2}, "O": {"Vzz_1e21_V_per_m2": 12.9, "asymmetry": 0.4, "isotope": "17O", "quadrupole_coupling_size_MHz": 7.96, "highest_NQR_line_MHz": 2.32}}}, "structure": {"cell": {"a": 5.939, "c": 7.732}, "sites": [["K", "2a", 0, 0, 0], ["Hg", "2b", 0, 0, 0.5], ["As", "2c", 0, 0.5, 0.25], ["O", "8g", 0.1408, 0.305, 0.3681]], "relaxed_in": "r²SCAN", "starting_structure": "a calculated one from the Alexandria database"}, "ground_state": {"method": "r²SCAN", "program": "dft", "energy_above_hull_meV_per_atom": 40, "magnetic_order": "none"}, "notes_on_the_results": {"notes": ["The remaining notes are on the crystal's structure and ground state.", "The crystal lies 40 meV per atom above another structure of this formula, one built by analogy with a form of AgHgAsO₄, in space group Fdd2."]}, "run_times": {"this_property": ["r²SCAN single point with electric field gradients (7 atoms, 7×7×7 k-mesh): 17 s on 4 vCPUs (Intel Xeon)."]}}